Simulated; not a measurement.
{"series": "The ions of MoOₙBr, in the gas", "what_changes": "the number of O ligands, n", "about": "These values are gathered from the members' own records, and the series may have further members that aren't given here. A pair of members is compared in the methods that have both. The methods disagree on it if two put it in opposite orders, each by more than any stated margin, and it's otherwise too close to tell if one is within that margin. Signs are counted likewise. A percentage is null where the mean size is within the margin. Agreement between methods doesn't show that they're right.", "quantities": [{"quantity": "the vertical ionisation energy, in eV", "methods_and_checks": ["Single points in PySCF, in a triple-zeta basis with diffuse functions (quadruple zeta for CCSD(T)), on ωB97X-D3(BJ) structures, with a shared spin–orbit shift and, unless the value is vertical, zero-point energy. A member may never have been made. The check that follows covers only the members that are marked as within it. On 24 measured vertical ionisation energies of transition metals' compounds (d⁰ and d¹⁰ halides and oxides, metallocenes and two carbonyls), ωB97M-V is off by a mean of 0.22 eV (2.3%), which passes the limit of 5% that was set beforehand, as do its trends."], "members": [{"member": "MoBr", "note": "The spin–orbit shift, which is only rough for a transition metal's ions, is 0.11 eV for this value.", "ωB97M-V": 7.99, "PBE0-D3(BJ)": 8.12, "r²SCAN-D4": 8.26, "B2GP-PLYP-D3(BJ)": 8.01, "CCSD(T)": 8.12}, {"member": "MoOBr", "ωB97M-V": 8.35, "PBE0-D3(BJ)": 8.39, "r²SCAN-D4": 8.42, "B2GP-PLYP-D3(BJ)": 8.23, "CCSD(T)": 8.35}, {"member": "MoO2Br", "ωB97M-V": 9.6, "PBE0-D3(BJ)": 9.52, "r²SCAN-D4": 9.35, "B2GP-PLYP-D3(BJ)": 9.1, "CCSD(T)": 9.35}], "agreement": {"margin": 0.05, "all methods": {"on_each_member's_sign": {"agree": 3, "disagree": 0}, "on_each_pair's_order": {"agree": 3, "disagree": 0}}, "PBE0-D3(BJ) against ωB97M-V": {"on_each_member's_sign": {"agree": 3, "disagree": 0}, "on_each_pair's_order": {"agree": 3, "disagree": 0}, "mean_difference": 0.03, "mean_absolute_difference_as_percent_of_the_mean_size": 1.0, "mean_absolute_difference_in_changes_between_members_as_percent_of_their_mean_size": 13.0}, "r²SCAN-D4 against ωB97M-V": {"on_each_member's_sign": {"agree": 3, "disagree": 0}, "on_each_pair's_order": {"agree": 3, "disagree": 0}, "mean_difference": 0.03, "mean_absolute_difference_as_percent_of_the_mean_size": 2.3, "mean_absolute_difference_in_changes_between_members_as_percent_of_their_mean_size": 32.3}, "B2GP-PLYP-D3(BJ) against ωB97M-V": {"on_each_member's_sign": {"agree": 3, "disagree": 0}, "on_each_pair's_order": {"agree": 3, "disagree": 0}, "mean_difference": -0.2, "mean_absolute_difference_as_percent_of_the_mean_size": 2.5, "mean_absolute_difference_in_changes_between_members_as_percent_of_their_mean_size": 32.3}, "CCSD(T) against ωB97M-V": {"on_each_member's_sign": {"agree": 3, "disagree": 0}, "on_each_pair's_order": {"agree": 3, "disagree": 0}, "mean_difference": -0.04, "mean_absolute_difference_as_percent_of_the_mean_size": 1.5, "mean_absolute_difference_in_changes_between_members_as_percent_of_their_mean_size": 23.6}}}, {"quantity": "the adiabatic ionisation energy, in eV", "methods_and_checks": ["Single points in PySCF, in a triple-zeta basis with diffuse functions (quadruple zeta for CCSD(T)), on ωB97X-D3(BJ) structures, with a shared spin–orbit shift and, unless the value is vertical, zero-point energy. A member may never have been made. Each ion has the lowest form that any start reached. Other isomers weren't searched for, and may lie lower. The check that follows covers only the members that are marked as within it. On 23 measured adiabatic ionisation energies of transition metals' compounds (small oxides, carbonyls, Cp compounds and three monofluorides), ωB97M-V is off by a mean of 0.22 eV (2.9%), which passes the limit of 5% that was set beforehand, as do its trends."], "members": [{"member": "MoBr", "note": "The spin–orbit shift, which is only rough for a transition metal's ions, is 0.10 eV for this value.", "ωB97M-V": 7.95, "PBE0-D3(BJ)": 8.08, "r²SCAN-D4": 8.23, "B2GP-PLYP-D3(BJ)": 7.98, "CCSD(T)": 8.1}, {"member": "MoOBr", "ωB97M-V": 8.17, "PBE0-D3(BJ)": 8.21, "r²SCAN-D4": 8.24, "B2GP-PLYP-D3(BJ)": 8.08, "CCSD(T)": 8.23}, {"member": "MoO2Br", "ωB97M-V": 9.31, "PBE0-D3(BJ)": 9.2, "r²SCAN-D4": 9.08, "B2GP-PLYP-D3(BJ)": 8.91, "CCSD(T)": 9.15}], "agreement": {"margin": 0.05, "all methods": {"on_each_member's_sign": {"agree": 3, "disagree": 0}, "on_each_pair's_order": {"agree": 2, "disagree": 0, "too_close_to_tell": 1}}, "PBE0-D3(BJ) against ωB97M-V": {"on_each_member's_sign": {"agree": 3, "disagree": 0}, "on_each_pair's_order": {"agree": 3, "disagree": 0}, "mean_difference": 0.02, "mean_absolute_difference_as_percent_of_the_mean_size": 1.1, "mean_absolute_difference_in_changes_between_members_as_percent_of_their_mean_size": 17.6}, "r²SCAN-D4 against ωB97M-V": {"on_each_member's_sign": {"agree": 3, "disagree": 0}, "on_each_pair's_order": {"agree": 2, "disagree": 0, "too_close_to_tell": 1}, "mean_difference": 0.04, "mean_absolute_difference_as_percent_of_the_mean_size": 2.3, "mean_absolute_difference_in_changes_between_members_as_percent_of_their_mean_size": 37.5}, "B2GP-PLYP-D3(BJ) against ωB97M-V": {"on_each_member's_sign": {"agree": 3, "disagree": 0}, "on_each_pair's_order": {"agree": 3, "disagree": 0}, "mean_difference": -0.153, "mean_absolute_difference_as_percent_of_the_mean_size": 2.0, "mean_absolute_difference_in_changes_between_members_as_percent_of_their_mean_size": 31.6}, "CCSD(T) against ωB97M-V": {"on_each_member's_sign": {"agree": 3, "disagree": 0}, "on_each_pair's_order": {"agree": 3, "disagree": 0}, "mean_difference": 0.0167, "mean_absolute_difference_as_percent_of_the_mean_size": 1.5, "mean_absolute_difference_in_changes_between_members_as_percent_of_their_mean_size": 22.8}}}, {"quantity": "the adiabatic electron affinity, in eV", "methods_and_checks": ["Single points in PySCF, in a triple-zeta basis with diffuse functions (quadruple zeta for CCSD(T)), on ωB97X-D3(BJ) structures, with a shared spin–orbit shift and, unless the value is vertical, zero-point energy. A member may never have been made. Each ion has the lowest form that any start reached. Other isomers weren't searched for, and may lie lower. The check that follows covers only the members that are marked as within it. On 36 measured adiabatic electron affinities of transition metals' compounds (mostly oxides and carbonyls, with only two halides), ωB97M-V is off by a mean of 0.20 eV (9.8%), which passes the limit of 12% that was set beforehand, as do its trends."], "members": [{"member": "MoBr", "ωB97M-V": 1.24, "PBE0-D3(BJ)": 1.26, "r²SCAN-D4": 1.31, "B2GP-PLYP-D3(BJ)": 1.2, "CCSD(T)": 1.36}, {"member": "MoOBr", "note": "The methods disagree on the spin of MoOBr⁻: the quintet is lower in PBE0-D3(BJ) and r²SCAN-D4, by up to 0.18 eV. The relaxed MoOBr⁻ is taken as the triplet in every method.", "ωB97M-V": 1.56, "PBE0-D3(BJ)": 1.33, "r²SCAN-D4": 1.3, "B2GP-PLYP-D3(BJ)": 1.49, "CCSD(T)": 1.55}, {"member": "MoO2Br", "note": "The singlet of MoO2Br⁻ lies too close to its triplet to be sure of its spin.", "ωB97M-V": 2.66, "PBE0-D3(BJ)": 2.55, "r²SCAN-D4": 2.4, "B2GP-PLYP-D3(BJ)": 2.35, "CCSD(T)": 2.49}], "agreement": {"margin": 0.05, "all methods": {"on_each_member's_sign": {"agree": 3, "disagree": 0}, "on_each_pair's_order": {"agree": 2, "disagree": 0, "too_close_to_tell": 1}}, "PBE0-D3(BJ) against ωB97M-V": {"on_each_member's_sign": {"agree": 3, "disagree": 0}, "on_each_pair's_order": {"agree": 3, "disagree": 0}, "mean_difference": -0.107, "mean_absolute_difference_as_percent_of_the_mean_size": 6.6, "mean_absolute_difference_in_changes_between_members_as_percent_of_their_mean_size": 17.6}, "r²SCAN-D4 against ωB97M-V": {"on_each_member's_sign": {"agree": 3, "disagree": 0}, "on_each_pair's_order": {"agree": 2, "disagree": 0, "too_close_to_tell": 1}, "mean_difference": -0.15, "mean_absolute_difference_as_percent_of_the_mean_size": 10.8, "mean_absolute_difference_in_changes_between_members_as_percent_of_their_mean_size": 23.2}, "B2GP-PLYP-D3(BJ) against ωB97M-V": {"on_each_member's_sign": {"agree": 3, "disagree": 0}, "on_each_pair's_order": {"agree": 3, "disagree": 0}, "mean_difference": -0.14, "mean_absolute_difference_as_percent_of_the_mean_size": 7.7, "mean_absolute_difference_in_changes_between_members_as_percent_of_their_mean_size": 19.0}, "CCSD(T) against ωB97M-V": {"on_each_member's_sign": {"agree": 3, "disagree": 0}, "on_each_pair's_order": {"agree": 3, "disagree": 0}, "mean_difference": -0.02, "mean_absolute_difference_as_percent_of_the_mean_size": 5.5, "mean_absolute_difference_in_changes_between_members_as_percent_of_their_mean_size": 20.4}}}, {"quantity": "the peak of the total cross section for ionisation by electrons, in Å²", "methods_and_checks": ["The binary-encounter-Bethe (BEB) model, on PySCF's Hartree–Fock orbitals with its threshold moved to DFT's ionisation energy, or on G₀W₀'s levels from ωB97X-D3(BJ). Both have core potentials beyond Ne. On 1 measured peak cross section of a transition metal's compound, BEB on Hartree–Fock's levels is off by 0.30 Å² (2.0%), but that is too few to judge."], "members": [{"member": "MoBr", "BEB on Hartree–Fock's levels": 10.3, "BEB on G₀W₀'s levels": 11.7}, {"member": "MoOBr", "BEB on Hartree–Fock's levels": 9.54, "BEB on G₀W₀'s levels": 10.9}, {"member": "MoO2Br", "BEB on Hartree–Fock's levels": 9.85, "BEB on G₀W₀'s levels": 11.4}], "agreement": {"BEB on G₀W₀'s levels against BEB on Hartree–Fock's levels": {"on_each_member's_sign": {"agree": 3, "disagree": 0}, "on_each_pair's_order": {"agree": 3, "disagree": 0}, "mean_difference": 1.44, "mean_absolute_difference_as_percent_of_the_mean_size": 14.5, "mean_absolute_difference_in_changes_between_members_as_percent_of_their_mean_size": 25.0}}}, {"quantity": "the mean static electronic polarisability, in Å³", "methods_and_checks": ["ωB97M-V without its VV10 term, in PySCF, with all electrons in x2c-TZVPPall and diffuse functions. The polarisability is the electronic part alone, from the dipole in small static fields. The check that follows covers only the members that are marked as within it. On 16 measured polarisabilities (of hydrides, halides, three metallocenes and OsO4), ωB97M-V is off by a mean of 0.31 Å³ (3.6%), which passes the limit of 6% that was set beforehand, as do its trends."], "members": [{"member": "MoBr", "ωB97M-V": 11.2}, {"member": "MoOBr", "ωB97M-V": 10.4}, {"member": "MoO2Br", "ωB97M-V": 9.72}]}]}